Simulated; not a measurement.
{"series": "decomposition of an adsorbed fragment, as the face changes (reaction: SiCl₃* → SiCl₂* + Cl*; crystal: Si; cover of the other sites: none; other atom's group: Cl)", "what_changes": "the face", "about": "These values are gathered from the members' own records, and the series may have further members that aren't given here. A pair of members is compared in the methods that have both. The methods disagree on it if two put it in opposite orders, each by more than any stated margin, and it's otherwise too close to tell if one is within that margin. Signs are counted likewise. A percentage is null where the mean size is within the margin. Agreement between methods doesn't show that they're right.", "quantities": [{"quantity": "the barrier from the lowest earlier minimum on the surface to the saddle, in eV", "methods_and_checks": ["Plane-wave PAW DFT on slabs in the DFT code, with no zero-point terms. A learned potential proposed the structures, r²SCAN+rVV10 converged them, and any other method is a single point on those. This sort of step missed our check against measurements. Against a barrier that we estimated from the measured lifetime of SiH₃ on Si(001) and an assumed prefactor, with zero-point terms added and the lowest of our mechanisms, r²SCAN+rVV10 was 0.34 eV too low (36% of its size). On the same structures the error was 0.34 eV (37%) in HSE06-D3(BJ), 0.53 eV (56%) in rev-vdW-DF2, 0.40 eV (43%) in RPBE. RPBE has no dispersion term, so can put a state that dispersion binds, as it does a large adsorbed molecule, far too high. The methods' agreement is therefore also counted without it."], "members": [{"member": "(001)-2×1 with rebonded SB steps, at two neighbouring rebonded atoms at a step's foot (Si–SiCl₃ and Si–Cl)", "note": "Its own record lists a doubt. In one of its states a bare dimer is flat, and the methods disagree on what that costs. The program warned of one of its states in rev-vdW-DF2 and RPBE.", "r²SCAN+rVV10": 0.83, "HSE06-D3(BJ)": 0.83, "rev-vdW-DF2": 0.58, "RPBE": 0.67}, {"member": "(001)-2×1, at the two atoms of one dimer (Si–SiCl₃ and Si–Cl)", "note": "Its own record lists a doubt. ", "r²SCAN+rVV10": 0.89, "HSE06-D3(BJ)": 0.92, "rev-vdW-DF2": 0.78, "RPBE": 0.87}], "agreement": {"margin": 0.03, "all methods but RPBE": {"on_each_member's_sign": {"agree": 2, "disagree": 0}, "on_each_pair's_order": {"agree": 1, "disagree": 0}}, "all methods": {"on_each_member's_sign": {"agree": 2, "disagree": 0}, "on_each_pair's_order": {"agree": 1, "disagree": 0}}, "HSE06-D3(BJ) against r²SCAN+rVV10": {"on_each_member's_sign": {"agree": 2, "disagree": 0}, "on_each_pair's_order": {"agree": 1, "disagree": 0}, "mean_difference": 0.015, "mean_absolute_difference_as_percent_of_the_mean_size": 1.7, "mean_absolute_difference_in_changes_between_members_as_percent_of_their_mean_size": 50.0}, "rev-vdW-DF2 against r²SCAN+rVV10": {"on_each_member's_sign": {"agree": 2, "disagree": 0}, "on_each_pair's_order": {"agree": 1, "disagree": 0}, "mean_difference": -0.18, "mean_absolute_difference_as_percent_of_the_mean_size": 20.9, "mean_absolute_difference_in_changes_between_members_as_percent_of_their_mean_size": 233.3}, "RPBE against r²SCAN+rVV10": {"on_each_member's_sign": {"agree": 2, "disagree": 0}, "on_each_pair's_order": {"agree": 1, "disagree": 0}, "mean_difference": -0.09, "mean_absolute_difference_as_percent_of_the_mean_size": 10.5, "mean_absolute_difference_in_changes_between_members_as_percent_of_their_mean_size": 233.3}}}, {"quantity": "the largest rise on the whole way from the reactants to the products, any desorption included, in eV", "methods_and_checks": ["Plane-wave PAW DFT on slabs in the DFT code, with no zero-point terms. A learned potential proposed the structures, r²SCAN+rVV10 converged them, and any other method is a single point on those. This sort of step missed our check against measurements. Against a barrier that we estimated from the measured lifetime of SiH₃ on Si(001) and an assumed prefactor, with zero-point terms added and the lowest of our mechanisms, r²SCAN+rVV10 was 0.34 eV too low (36% of its size). On the same structures the error was 0.34 eV (37%) in HSE06-D3(BJ), 0.53 eV (56%) in rev-vdW-DF2, 0.40 eV (43%) in RPBE. RPBE has no dispersion term, so can put a state that dispersion binds, as it does a large adsorbed molecule, far too high. The methods' agreement is therefore also counted without it."], "members": [{"member": "(001)-2×1 with rebonded SB steps, at two neighbouring rebonded atoms at a step's foot (Si–SiCl₃ and Si–Cl)", "note": "Its own record lists a doubt. In one of its states a bare dimer is flat, and the methods disagree on what that costs. The program warned of one of its states in rev-vdW-DF2 and RPBE.", "r²SCAN+rVV10": 0.83, "HSE06-D3(BJ)": 0.83, "rev-vdW-DF2": 0.58, "RPBE": 0.67}, {"member": "(001)-2×1, at the two atoms of one dimer (Si–SiCl₃ and Si–Cl)", "note": "Its own record lists a doubt. ", "r²SCAN+rVV10": 0.89, "HSE06-D3(BJ)": 0.92, "rev-vdW-DF2": 0.78, "RPBE": 0.87}], "agreement": {"margin": 0.03, "all methods but RPBE": {"on_each_member's_sign": {"agree": 2, "disagree": 0}, "on_each_pair's_order": {"agree": 1, "disagree": 0}}, "all methods": {"on_each_member's_sign": {"agree": 2, "disagree": 0}, "on_each_pair's_order": {"agree": 1, "disagree": 0}}, "HSE06-D3(BJ) against r²SCAN+rVV10": {"on_each_member's_sign": {"agree": 2, "disagree": 0}, "on_each_pair's_order": {"agree": 1, "disagree": 0}, "mean_difference": 0.015, "mean_absolute_difference_as_percent_of_the_mean_size": 1.7, "mean_absolute_difference_in_changes_between_members_as_percent_of_their_mean_size": 50.0}, "rev-vdW-DF2 against r²SCAN+rVV10": {"on_each_member's_sign": {"agree": 2, "disagree": 0}, "on_each_pair's_order": {"agree": 1, "disagree": 0}, "mean_difference": -0.18, "mean_absolute_difference_as_percent_of_the_mean_size": 20.9, "mean_absolute_difference_in_changes_between_members_as_percent_of_their_mean_size": 233.3}, "RPBE against r²SCAN+rVV10": {"on_each_member's_sign": {"agree": 2, "disagree": 0}, "on_each_pair's_order": {"agree": 1, "disagree": 0}, "mean_difference": -0.09, "mean_absolute_difference_as_percent_of_the_mean_size": 10.5, "mean_absolute_difference_in_changes_between_members_as_percent_of_their_mean_size": 233.3}}}, {"quantity": "the reaction energy, in eV", "methods_and_checks": ["Plane-wave PAW DFT on slabs in the DFT code, with no zero-point terms. A learned potential proposed the structures, r²SCAN+rVV10 converged them, and any other method is a single point on those. This sort of step missed our check against measurements. Against a barrier that we estimated from the measured lifetime of SiH₃ on Si(001) and an assumed prefactor, with zero-point terms added and the lowest of our mechanisms, r²SCAN+rVV10 was 0.34 eV too low (36% of its size). On the same structures the error was 0.34 eV (37%) in HSE06-D3(BJ), 0.53 eV (56%) in rev-vdW-DF2, 0.40 eV (43%) in RPBE. RPBE has no dispersion term, so can put a state that dispersion binds, as it does a large adsorbed molecule, far too high. The methods' agreement is therefore also counted without it."], "members": [{"member": "(001)-2×1 with rebonded SB steps, at two neighbouring rebonded atoms at a step's foot (Si–SiCl₃ and Si–Cl)", "note": "Its own record lists a doubt. In one of its states a bare dimer is flat, and the methods disagree on what that costs. The program warned of one of its states in rev-vdW-DF2 and RPBE.", "r²SCAN+rVV10": -0.78, "HSE06-D3(BJ)": -0.77, "rev-vdW-DF2": -0.78, "RPBE": -0.95}, {"member": "(001)-2×1, at the two atoms of one dimer (Si–SiCl₃ and Si–Cl)", "note": "Its own record lists a doubt.", "r²SCAN+rVV10": -0.76, "HSE06-D3(BJ)": -0.73, "rev-vdW-DF2": -0.68, "RPBE": -0.6}], "agreement": {"margin": 0.03, "all methods but RPBE": {"on_each_member's_sign": {"agree": 2, "disagree": 0}, "on_each_pair's_order": {"agree": 0, "disagree": 0, "too_close_to_tell": 1}}, "all methods": {"on_each_member's_sign": {"agree": 2, "disagree": 0}, "on_each_pair's_order": {"agree": 0, "disagree": 0, "too_close_to_tell": 1}}, "HSE06-D3(BJ) against r²SCAN+rVV10": {"on_each_member's_sign": {"agree": 2, "disagree": 0}, "on_each_pair's_order": {"agree": 0, "disagree": 0, "too_close_to_tell": 1}, "mean_difference": 0.02, "mean_absolute_difference_as_percent_of_the_mean_size": 2.6, "mean_absolute_difference_in_changes_between_members_as_percent_of_their_mean_size": null}, "rev-vdW-DF2 against r²SCAN+rVV10": {"on_each_member's_sign": {"agree": 2, "disagree": 0}, "on_each_pair's_order": {"agree": 0, "disagree": 0, "too_close_to_tell": 1}, "mean_difference": 0.04, "mean_absolute_difference_as_percent_of_the_mean_size": 5.2, "mean_absolute_difference_in_changes_between_members_as_percent_of_their_mean_size": null}, "RPBE against r²SCAN+rVV10": {"on_each_member's_sign": {"agree": 2, "disagree": 0}, "on_each_pair's_order": {"agree": 0, "disagree": 0, "too_close_to_tell": 1}, "mean_difference": -0.005, "mean_absolute_difference_as_percent_of_the_mean_size": 21.4, "mean_absolute_difference_in_changes_between_members_as_percent_of_their_mean_size": null}}}]}